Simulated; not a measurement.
{"formula": "Y5Rh15B4", "space_group": "P4/mmm", "property": "relaxed structure and formation energy", "method": {"name": "r²SCAN", "program": "dft", "known_error": "On alloys and other crystals with few anions or none in our tests, it missed measured formation enthalpies by 0.05 eV per atom and volumes by 1.5% on average. Its competing phases and elements may have used any of our builds. Put on one zero, their energies agreed within 0.13 meV per atom in nine of ten, but about one magnetic run in fifty ended in another state."}, "notes": ["A learned potential took the relaxation's first steps, and DFT finished it. No distortion of lower symmetry was looked for, except any that an order of spins or orbitals brings, so the crystal may be unstable against one.", "The hull is built from a list of measured and predicted phases of these elements, in the same method. Most of those were relaxed by a learned potential and then loosely by DFT, which in a few left the potential's cell as it was.", "In our tests the cohesive energies of 22 transition metals missed by 0.4 eV per atom on average, and a compound carries its elements' errors in proportion.", "The states at the Fermi level are averaged over about 0.1 eV.", "A label such as Y1 counts that element's sites, in the structure's order.", "The formation energy is relative to hcp Y (ferromagnetic in r²SCAN, unlike the real metal; the moments lower that metal by about 40 meV per Y atom), fcc Rh and α-rhombohedral B.", "Our list of phases has no other structure of this formula, so none was compared.", "The relaxed crystal is itself among the listed phases, one from the Materials Project."], "caution": "Some of these results are doubtful; see the notes after them.", "values": {"formation_energy_eV_per_atom": -0.777, "energy_above_hull_meV_per_atom": 23, "cohesive_energy_eV_per_atom": 6.07, "band_gap_eV": 0.0, "states_at_fermi_level_per_eV_per_atom": 0.72, "unenhanced_sommerfeld_coefficient_mJ_per_K2_per_mol_of_atoms": 1.7, "density_g_per_cm3": 9.49, "volume_Å3_per_atom": 14.81, "magnetic_order": "ferromagnetic", "kind_of_order_is_decided_in_this_method": false, "net_moment_μB_per_formula_unit": 0.95, "dimensions_of_bonding": 3, "is_polar": false, "nearest_neighbours_Å": {"Rh–B": 2.01, "Rh–Rh": 2.76, "Y–Rh": 2.87}, "neighbours": {"Y1, Y2 and Y3": "12 Rh at 2.87 to 2.95 Å [cuboctahedron]", "Rh1, Rh3, Rh5 and Rh6": "2 B at 2.08 to 2.20 Å (169 to 180° apart), 8 Rh at 2.88 to 3.05 Å and 4 Y at 2.93 to 2.95 Å", "Rh2": "8 Rh (4 at 2.76 and 4 at 2.95 Å) and 4 Y at 2.87 Å [cuboctahedron]", "Rh4": "1 B at 2.01 Å, 8 Rh (4 at 2.76 and 4 at 3.05 Å) and 4 Y at 2.95 Å", "B1 and B2": "6 Rh at 2.01 to 2.20 Å [BRh₆ octahedron, angles 84 to 96°]"}, "shortest_distances_of_other_pairs_Å": {"Y–Y": 3.95}, "lowest_mixture_of_other_formulas": [{"formula": "YRh3B", "space_group": "Pm-3m", "share_of_atoms": 0.625, "formation_energy_eV_per_atom": -0.828, "structure_is_from": "the Materials Project"}, {"formula": "Y2Rh6B", "space_group": "Fm-3m", "share_of_atoms": 0.375, "formation_energy_eV_per_atom": -0.753, "structure_is_from": "OQMD"}], "energy_above_that_mixture_meV_per_atom": 23}, "structure": {"cell": {"a": 4.172, "c": 20.426}, "sites": [["Y", "1a", 0, 0, 0], ["Y", "2g", 0, 0, 0.2021], ["Y", "2g", 0, 0, 0.4033], ["Rh", "1c", 0.5, 0.5, 0], ["Rh", "2e", 0, 0.5, 0.5], ["Rh", "2h", 0.5, 0.5, 0.2051], ["Rh", "2h", 0.5, 0.5, 0.4113], ["Rh", "4i", 0, 0.5, 0.1013], ["Rh", "4i", 0, 0.5, 0.3027], ["B", "2h", 0.5, 0.5, 0.1033], ["B", "2h", 0.5, 0.5, 0.3128]], "relaxed_in": "r²SCAN", "before_relaxation": {"source": "a calculated one from the Materials Project", "space_group": "P4/mmm", "cell": {"a": 4.219, "c": 20.634}, "sites": [["Y", "1a", 0, 0, 0], ["Y", "2g", 0, 0, 0.201], ["Y", "2g", 0, 0, 0.4034], ["Rh", "1c", 0.5, 0.5, 0], ["Rh", "2e", 0, 0.5, 0.5], ["Rh", "2h", 0.5, 0.5, 0.204], ["Rh", "2h", 0.5, 0.5, 0.4099], ["Rh", "4i", 0, 0.5, 0.1006], ["Rh", "4i", 0, 0.5, 0.3023], ["B", "2h", 0.5, 0.5, 0.1023], ["B", "2h", 0.5, 0.5, 0.3105]]}}, "notes_on_the_results": {"notes": ["Another state ties with parallel spins, which are shown by convention.", "The magnetic order is undecided, since the lowest states are too close to rank with confidence. DFT often gives a metal weak moments that the real one lacks, so this one's may not be real."]}, "run_times": {"relaxation_and_ground_state": ["The learned potential PET-MAD, first guess at the structure, which DFT may not use (24 atoms): 17 s on 4 vCPUs (Intel Xeon).", "r²SCAN single point, 4 runs (spin-polarised): from 16 s (24 atoms, 32 k-points) to 71 s (48 atoms, 144 k-points) on 16 vCPUs (Intel Xeon), summing to 3.1 min.", "r²SCAN single point, 15 runs: from 20 s (24 atoms, 98 k-points, light settings) to 2.5 min (48 atoms, 50 k-points, spin-polarised, light settings) on 4 vCPUs, summing to 13 min.", "r²SCAN relaxation (24 atoms, 128 k-points, 4 steps): 28 s on 4 vCPUs (AMD EPYC 9R45).", "r²SCAN single point with band energies (24 atoms, 288 k-points, bands at 77 k-points, spin-polarised): 7.9 min on 4 vCPUs (AMD EPYC 7R32).", "Together these used 2.3 vCPU-hours."]}}